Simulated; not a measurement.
{"series": "Ions by the loss of OH from Si(OH)₄₋ₙ(OMe)ₙ, in the gas", "what_changes": "the number of OH ligands that OMe replaces, n", "about": "These values are gathered from the members' own records, and the series may have further members that aren't given here. A pair of members is compared in the methods that have both. The methods disagree on it if two put it in opposite orders, each by more than any stated margin, and it's otherwise too close to tell if one is within that margin. Signs are counted likewise. A percentage is null where the mean size is within the margin. Agreement between methods doesn't show that they're right.", "quantities": [{"quantity": "the threshold at 0 K of dissociative attachment, with the electron on what is lost, in eV", "methods_and_checks": ["A threshold is the least energy that an electron has to bring for the parts at rest, with no barrier or resonance calculated, and a negative one means that the step gives out energy. Single points in PySCF, in a triple-zeta basis with diffuse functions (quadruple zeta for CCSD(T)), on ωB97X-D3(BJ) structures, with a shared spin–orbit shift and, unless the value is vertical, zero-point energy. A member may never have been made. Each ion has the lowest form that any start reached. Other isomers weren't searched for, and may lie lower. Thresholds of attachment aren't checked against measurements."], "members": [{"member": "e⁻ + Si(OH)4 → Si(OH)3 + OH⁻", "ωB97M-V": 4.2, "PBE0-D3(BJ)": 4.04, "r²SCAN-D4": 3.99, "B2GP-PLYP-D3(BJ)": 4.08, "CCSD(T)": 4.14}, {"member": "e⁻ + Si(OH)3(OMe) → Si(OH)2(OMe) + OH⁻", "ωB97M-V": 4.21, "PBE0-D3(BJ)": 4.05, "r²SCAN-D4": 3.99, "B2GP-PLYP-D3(BJ)": 4.08, "CCSD(T)": 4.15}, {"member": "e⁻ + Si(OH)2(OMe)2 → Si(OH)(OMe)2 + OH⁻", "ωB97M-V": 4.22, "PBE0-D3(BJ)": 4.06, "r²SCAN-D4": 4.0, "B2GP-PLYP-D3(BJ)": 4.09, "CCSD(T)": 4.16}, {"member": "e⁻ + Si(OH)(OMe)3 → Si(OMe)3 + OH⁻", "ωB97M-V": 4.24, "PBE0-D3(BJ)": 4.06, "r²SCAN-D4": 4.01, "B2GP-PLYP-D3(BJ)": 4.1, "CCSD(T)": 4.16}], "agreement": {"margin": 0.05, "all methods": {"on_each_member's_sign": {"agree": 4, "disagree": 0}, "on_each_pair's_order": {"agree": 0, "disagree": 0, "too_close_to_tell": 6}}, "PBE0-D3(BJ) against ωB97M-V": {"on_each_member's_sign": {"agree": 4, "disagree": 0}, "on_each_pair's_order": {"agree": 0, "disagree": 0, "too_close_to_tell": 6}, "mean_difference": -0.165, "mean_absolute_difference_as_percent_of_the_mean_size": 3.9, "mean_absolute_difference_in_changes_between_members_as_percent_of_their_mean_size": null}, "r²SCAN-D4 against ωB97M-V": {"on_each_member's_sign": {"agree": 4, "disagree": 0}, "on_each_pair's_order": {"agree": 0, "disagree": 0, "too_close_to_tell": 6}, "mean_difference": -0.22, "mean_absolute_difference_as_percent_of_the_mean_size": 5.2, "mean_absolute_difference_in_changes_between_members_as_percent_of_their_mean_size": null}, "B2GP-PLYP-D3(BJ) against ωB97M-V": {"on_each_member's_sign": {"agree": 4, "disagree": 0}, "on_each_pair's_order": {"agree": 0, "disagree": 0, "too_close_to_tell": 6}, "mean_difference": -0.13, "mean_absolute_difference_as_percent_of_the_mean_size": 3.1, "mean_absolute_difference_in_changes_between_members_as_percent_of_their_mean_size": null}, "CCSD(T) against ωB97M-V": {"on_each_member's_sign": {"agree": 4, "disagree": 0}, "on_each_pair's_order": {"agree": 0, "disagree": 0, "too_close_to_tell": 6}, "mean_difference": -0.065, "mean_absolute_difference_as_percent_of_the_mean_size": 1.5, "mean_absolute_difference_in_changes_between_members_as_percent_of_their_mean_size": null}}}, {"quantity": "the threshold at 0 K of dissociative ionisation, in eV", "methods_and_checks": ["A threshold is the least energy that an electron has to bring for the parts at rest, with no barrier or resonance calculated, and a negative one means that the step gives out energy. Single points in PySCF, in a triple-zeta basis with diffuse functions (quadruple zeta for CCSD(T)), on ωB97X-D3(BJ) structures, with a shared spin–orbit shift and, unless the value is vertical, zero-point energy. A member may never have been made. Each ion has the lowest form that any start reached. Other isomers weren't searched for, and may lie lower. The check that follows covers only the members that are marked as within it. On 16 measured thresholds of dissociative ionisation (of halomethanes, three hydrides and three carbonyls), ωB97M-V is off by a mean of 0.25 eV (2.1%), which passes the limit of 3% that was set beforehand, as do its trends."], "members": [{"member": "e⁻ + Si(OH)4 → Si(OH)3⁺ + OH + 2 e⁻", "ωB97M-V": 12.5, "PBE0-D3(BJ)": 12.43, "r²SCAN-D4": 12.46, "B2GP-PLYP-D3(BJ)": 12.5, "CCSD(T)": 12.63}, {"member": "e⁻ + Si(OH)3(OMe) → Si(OH)2(OMe)⁺ + OH + 2 e⁻", "ωB97M-V": 12.27, "PBE0-D3(BJ)": 12.2, "r²SCAN-D4": 12.22, "B2GP-PLYP-D3(BJ)": 12.24, "CCSD(T)": 12.38}, {"member": "e⁻ + Si(OH)2(OMe)2 → Si(OH)(OMe)2⁺ + OH + 2 e⁻", "ωB97M-V": 12.07, "PBE0-D3(BJ)": 12.0, "r²SCAN-D4": 12.02, "B2GP-PLYP-D3(BJ)": 12.02, "CCSD(T)": 12.17}, {"member": "e⁻ + Si(OH)(OMe)3 → Si(OMe)3⁺ + OH + 2 e⁻", "ωB97M-V": 11.89, "PBE0-D3(BJ)": 11.81, "r²SCAN-D4": 11.84, "B2GP-PLYP-D3(BJ)": 11.82, "CCSD(T)": 11.97}], "agreement": {"margin": 0.05, "all methods": {"on_each_member's_sign": {"agree": 4, "disagree": 0}, "on_each_pair's_order": {"agree": 6, "disagree": 0}}, "PBE0-D3(BJ) against ωB97M-V": {"on_each_member's_sign": {"agree": 4, "disagree": 0}, "on_each_pair's_order": {"agree": 6, "disagree": 0}, "mean_difference": -0.0725, "mean_absolute_difference_as_percent_of_the_mean_size": 0.6, "mean_absolute_difference_in_changes_between_members_as_percent_of_their_mean_size": 1.5}, "r²SCAN-D4 against ωB97M-V": {"on_each_member's_sign": {"agree": 4, "disagree": 0}, "on_each_pair's_order": {"agree": 6, "disagree": 0}, "mean_difference": -0.0475, "mean_absolute_difference_as_percent_of_the_mean_size": 0.4, "mean_absolute_difference_in_changes_between_members_as_percent_of_their_mean_size": 1.5}, "B2GP-PLYP-D3(BJ) against ωB97M-V": {"on_each_member's_sign": {"agree": 4, "disagree": 0}, "on_each_pair's_order": {"agree": 6, "disagree": 0}, "mean_difference": -0.0375, "mean_absolute_difference_as_percent_of_the_mean_size": 0.3, "mean_absolute_difference_in_changes_between_members_as_percent_of_their_mean_size": 11.3}, "CCSD(T) against ωB97M-V": {"on_each_member's_sign": {"agree": 4, "disagree": 0}, "on_each_pair's_order": {"agree": 6, "disagree": 0}, "mean_difference": 0.105, "mean_absolute_difference_as_percent_of_the_mean_size": 0.9, "mean_absolute_difference_in_changes_between_members_as_percent_of_their_mean_size": 7.9}}}, {"quantity": "the threshold at 0 K of dissociative attachment, with the electron on what remains, in eV", "methods_and_checks": ["A threshold is the least energy that an electron has to bring for the parts at rest, with no barrier or resonance calculated, and a negative one means that the step gives out energy. Single points in PySCF, in a triple-zeta basis with diffuse functions (quadruple zeta for CCSD(T)), on ωB97X-D3(BJ) structures, with a shared spin–orbit shift and, unless the value is vertical, zero-point energy. A member may never have been made. Each ion has the lowest form that any start reached. Other isomers weren't searched for, and may lie lower. Thresholds of attachment aren't checked against measurements."], "members": [{"member": "e⁻ + Si(OH)4 → Si(OH)3⁻ + OH", "ωB97M-V": 4.46, "PBE0-D3(BJ)": 4.42, "r²SCAN-D4": 4.51, "B2GP-PLYP-D3(BJ)": 4.57, "CCSD(T)": 4.57}, {"member": "e⁻ + Si(OH)3(OMe) → Si(OH)2(OMe)⁻ + OH", "ωB97M-V": 4.44, "PBE0-D3(BJ)": 4.38, "r²SCAN-D4": 4.45, "B2GP-PLYP-D3(BJ)": 4.55, "CCSD(T)": 4.53}, {"member": "e⁻ + Si(OH)2(OMe)2 → Si(OH)(OMe)2⁻ + OH", "ωB97M-V": 4.4, "PBE0-D3(BJ)": 4.35, "r²SCAN-D4": 4.42, "B2GP-PLYP-D3(BJ)": 4.53, "CCSD(T)": 4.51}, {"member": "e⁻ + Si(OH)(OMe)3 → Si(OMe)3⁻ + OH", "ωB97M-V": 4.41, "PBE0-D3(BJ)": 4.34, "r²SCAN-D4": 4.4, "B2GP-PLYP-D3(BJ)": 4.54, "CCSD(T)": 4.51}], "agreement": {"margin": 0.05, "all methods": {"on_each_member's_sign": {"agree": 4, "disagree": 0}, "on_each_pair's_order": {"agree": 0, "disagree": 0, "too_close_to_tell": 6}}, "PBE0-D3(BJ) against ωB97M-V": {"on_each_member's_sign": {"agree": 4, "disagree": 0}, "on_each_pair's_order": {"agree": 1, "disagree": 0, "too_close_to_tell": 5}, "mean_difference": -0.055, "mean_absolute_difference_as_percent_of_the_mean_size": 1.2, "mean_absolute_difference_in_changes_between_members_as_percent_of_their_mean_size": null}, "r²SCAN-D4 against ωB97M-V": {"on_each_member's_sign": {"agree": 4, "disagree": 0}, "on_each_pair's_order": {"agree": 1, "disagree": 0, "too_close_to_tell": 5}, "mean_difference": 0.0175, "mean_absolute_difference_as_percent_of_the_mean_size": 0.5, "mean_absolute_difference_in_changes_between_members_as_percent_of_their_mean_size": null}, "B2GP-PLYP-D3(BJ) against ωB97M-V": {"on_each_member's_sign": {"agree": 4, "disagree": 0}, "on_each_pair's_order": {"agree": 0, "disagree": 0, "too_close_to_tell": 6}, "mean_difference": 0.12, "mean_absolute_difference_as_percent_of_the_mean_size": 2.7, "mean_absolute_difference_in_changes_between_members_as_percent_of_their_mean_size": null}, "CCSD(T) against ωB97M-V": {"on_each_member's_sign": {"agree": 4, "disagree": 0}, "on_each_pair's_order": {"agree": 1, "disagree": 0, "too_close_to_tell": 5}, "mean_difference": 0.102, "mean_absolute_difference_as_percent_of_the_mean_size": 2.3, "mean_absolute_difference_in_changes_between_members_as_percent_of_their_mean_size": null}}}]}